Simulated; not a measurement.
{"formula": "BiGa2AlO6", "space_group": "C2/c", "property": "refractive index and optical absorption", "method": {"name": "r²SCAN by independent particles, moved to HSE06's gap, without excitons, local fields, phonons or spin–orbit coupling", "program": "dft", "known_error": "In our tests on 54 crystals with direct gaps over 1.2 eV, it missed the refractive index measured below the gap by 3% on average, while Abbe numbers were about a quarter too high, and absorption near the edge was often only half the measured."}, "notes": ["If p, d or f levels of Bi form a band edge, spin–orbit coupling mixes them, which can brighten a weak or forbidden transition, though not one that parity forbids, and can shrink the spread between polarisations.", "The onsets share the error of HSE06's gap. In our tests on 56 compounds of Tl, Pb or Bi, HSE06 without spin–orbit coupling missed the measured gap by 0.5 eV on average, and was usually too wide.", "Coordinates of k are in the reciprocal axes of the conventional cell.", "The remaining notes are on the crystal's structure and ground state.", "With spin–orbit coupling a gap in r²SCAN is usually too narrow, so it needn't be nearer the real one than the gap without."], "caution": "Some of these results are doubtful; see the notes after them.", "structure": {"cell": {"a": 11.132, "b": 8.834, "c": 6.272, "beta": 118.82}, "sites": [["Bi", "4e", 0, 0.2172, 0.25], ["Ga", "8f", 0.2034, 0.4414, 0.1716], ["Al", "4e", 0, 0.8258, 0.25], ["O", "8f", 0.0979, 0.2777, 0.0137], ["O", "8f", 0.112, 0.0778, 0.6749], ["O", "8f", 0.1553, 0.417, 0.4237]], "relaxed_in": "r²SCAN", "starting_structure": "a calculated one from the Alexandria database"}, "values": {"refractive_index_at_long_wavelengths": 1.93, "electronic_permittivity": 3.71, "refractive_index_at_589_nm": 1.97, "refractive_index_at_589_nm_by_polarisation": {"perpendicular to the bc plane": 1.94, "along b": 1.96, "along c": 2.02}, "birefringence_at_long_wavelengths": 0.079, "birefringence_at_589_nm": 0.084, "abbe_number": 28, "onset_of_direct_absorption_at_1_per_μm_eV": 4.82, "onset_above_band_gap_eV": 0.58, "onset_of_direct_absorption_at_10_per_μm_eV": 5.02, "direct_absorption_at_589_nm_per_μm": 0, "efficiency_of_an_ideal_solar_cell_0.5_μm_thick_by_direct_absorption_percent": 0.0}, "ground_state": {"method": "r²SCAN", "program": "dft", "energy_above_hull_meV_per_atom": 117, "magnetic_order": "none"}, "notes_on_the_results": {"notes": ["Every transition is moved up by 0.77 eV, which makes the least direct gap 4.23 eV, as in HSE06. That is also its band gap.", "The transition across r²SCAN's least direct gap, at the zone-boundary point k = (1, 0, 0), is forbidden or nearly so: its Kane energy 2|p|²/m is under 0.01 eV. The first transition at that point whose mean Kane energy is 1 eV or more lies 0.78 eV higher.", "Direct absorption that is under 1 per μm, but can still matter in a thick piece, begins at the least direct gap of 4.23 eV.", "Some polarisation reaches 1 per μm at 4.58 eV, and at 4.92 eV all of them do, a spread of 0.33 eV. The first polarisation lies along b and the last at 10° from c, 90° apart.", "Up to 11 eV, the mean ε₂, smoothed by 0.1 eV, has peaks of 4.7 at 7.2 eV and 4.0 at 8.1 eV.", "Spin–orbit coupling, which is left out, narrows the least direct gap by 0.36 eV, and may move the onsets by as much.", "The remaining notes are on the crystal's structure and ground state.", "Without spin–orbit coupling, a wide gap in r²SCAN of an oxide of Bi is typically within about 10% of the measured edge of absorption."]}, "run_times": {"this_property": ["HSE06 single point with band energies (20 atoms, 3×3×3 k-mesh, bands at 5 k-points): 21 s on 16 vCPUs (AMD EPYC).", "r²SCAN single point with independent-particle optics (20 atoms, 75 k-points, 139 bands, k·p interpolation between the k-points): 52 s on 4 vCPUs (AMD EPYC).", "r²SCAN single point with independent-particle optics (20 atoms, 75 k-points, 1 k-point for the optics, 32 empty bands): 20 s on 4 vCPUs (AMD EPYC).", "Together these used 10 vCPU-minutes."]}}